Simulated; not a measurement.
{"formula": "Ir(SO4)2", "space_group": "C2/m", "property": "refractive index and optical absorption", "method": {"name": "r²SCAN+rVV10 by independent particles, moved to HSE06's gap, without excitons, local fields, phonons or spin–orbit coupling", "program": "dft", "known_error": "We have no test on magnets, and in our tests on 54 other crystals with direct gaps over 1.2 eV, it missed the refractive index measured below the gap by 3% on average."}, "notes": ["Spin–orbit coupling, which is left out, may change the gap and this spectrum.", "The onsets share the error of HSE06's gap. In our one test on a magnet of a 4d or 5d metal HSE06's gap was about 2 eV wider than the measured one, and in 44 magnetic insulators of 3d metals it missed by 0.7 eV on average.", "The remaining notes are on the crystal's structure and ground state.", "Without a U, the gap in r²SCAN+rVV10 of a compound with moments on an open d shell can be several times too narrow.", "The magnetic orders were compared without spin–orbit coupling, which is strong on Ir, and can change which is lowest.", "r²SCAN+rVV10 can choose the wrong magnetic order, or give one to a crystal that really has none."], "caution": "Some of these results are doubtful; see the notes after them.", "values": {"refractive_index_at_long_wavelengths": 1.98, "electronic_permittivity": 3.93, "refractive_index_at_589_nm": 2.27, "refractive_index_at_589_nm_by_polarisation": {"along b": 1.74, "perpendicular to the bc plane": 2.2, "along c": 2.76}, "birefringence_at_long_wavelengths": 0.501, "birefringence_at_589_nm": 1.019, "abbe_number": null, "onset_of_direct_absorption_at_1_per_μm_eV": 2.17, "onset_above_band_gap_eV": 0.65, "onset_of_direct_absorption_at_10_per_μm_eV": 2.38, "direct_absorption_at_589_nm_per_μm": 0.11, "efficiency_of_an_ideal_solar_cell_0.5_μm_thick_by_direct_absorption_percent": 13.0}, "structure": {"cell": {"a": 9.508, "b": 6.606, "c": 4.564, "beta": 100.96}, "sites": [["Ir", "2a", 0, 0, 0], ["S", "4i", 0.1981, 0, 0.6572], ["O", "4i", 0.1717, 0, 0.3186], ["O", "4i", 0.3482, 0, 0.76], ["O", "8j", 0.1161, 0.175, 0.7658]], "relaxed_in": "r²SCAN+rVV10", "starting_structure": "a calculated one from the Alexandria database"}, "ground_state": {"method": "r²SCAN+rVV10", "program": "dft", "energy_above_hull_meV_per_atom": 20, "magnetic_order": "antiferromagnetic"}, "notes_on_the_results": {"notes": ["Every transition is moved up by 1.29 eV, which makes the least direct gap 1.53 eV, as in HSE06. That is also its band gap.", "The transition across r²SCAN+rVV10's least direct gap is forbidden or nearly so: its Kane energy 2|p|²/m is under 0.01 eV. No transition at that point up to 3.0 eV higher has a mean Kane energy of 1 eV.", "Direct absorption that is under 1 per μm, but can still matter in a thick piece, begins at the least direct gap of 1.53 eV.", "Some polarisation reaches 1 per μm at 2.13 eV, and at 2.38 eV all of them do, a spread of 0.25 eV. The first polarisation lies at 4° from a and the last along b, 90° apart. In between, the strongest absorption falls back to 0.83 per μm, at 2.34 eV.", "Up to 9 eV, the mean ε₂, smoothed, has 5 peaks, of which the lowest in energy and the most prominent are 4.1 at 2.5 eV, 3.1 at 3.6 eV, 0.85 at 5.2 eV and 4.6 at 6.7 eV.", "Light of 589 nm lies above the direct gap, so the index there is the real part of a complex one, which we haven't tested and which can change fast with the wavelength. The mean index doesn't rise from 656 nm to 486, where it is 2.13 and 1.33, so it has no Abbe number.", "Sunlight (AM1.5G) offers 28.2 mA/cm² above the band gap of 1.53 eV, of which a film 500 nm thick on a mirror, with no reflection at its front, absorbs 11.7. With only the radiative loss of a perfect absorber with that gap, a film's efficiency would be 13.0%. That is as uncertain as the absorption near the edge.", "The shift exceeds the gap that it corrects, so the strength of the absorption near the edge is uncertain. Where that absorption is strong, the index is uncertain too, even at long wavelengths. In a magnet one shift for all transitions is crude, and those within an ion's own shell, which colour many such crystals, are missing. Local fields would lower the index and the absorption most for light polarised perpendicular to its chains. If p, d or f levels of Ir form a band edge, spin–orbit coupling mixes them, which can brighten a weak or forbidden transition, though not one that parity forbids, and can shrink the spread between polarisations.", "HSE06 can hold up moments and open a false gap in a compound of a 4d or 5d metal that is really a metal, as many ruthenates and molybdates are."]}, "run_times": {"this_property": ["HSE06 single point with band energies (22 atoms, 36 k-points, bands at 3 k-points, spin-polarised): 64 s on 16 vCPUs (AMD EPYC).", "r²SCAN+rVV10 single point with independent-particle optics, 2 runs (22 atoms, 144 k-points, spin-polarised): 40 s (1 k-point for the optics, 36 empty bands) and 14 min (73 empty bands) on 16 vCPUs (AMD EPYC).", "Together these used 4.3 vCPU-hours."]}}